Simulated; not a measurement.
{"material": "amorphous Si₆₂Ba₁₅Al₁₄Ca₉ oxynitride with 15% N", "family": "silicate glasses and oxynitrides", "design": {"base": "Si", "second": "Al", "second_percent": 14, "third": "Ba", "third_percent": 15, "fourth": "Ca", "fourth_percent": 9, "nitrogen": 15}, "nominal_atomic_percent": {"Al": 5.44, "Ba": 5.83, "Ca": 3.5, "N": 9.17, "O": 51.95, "Si": 24.1}, "method": "One cell of this glass, which learned potentials quenched from the melt and DFT then relaxed. One cell's values scatter about the glass's. Springs kept the hot anions from pairing. So fast a quench leaves more disorder than a real glass has, and the composition may really crystallise or unmix. VASP then calculated the cells in r²SCAN+rVV10 at one k-point, without spin. A cell counts as relaxed if no force is over 0.15 eV/Å. A learned potential proposes how the ions follow a strain or a field, and directions in which it slides are pinned. That can leave one cell's modulus a fifth too high. The moduli are Voigt's averages, an upper bound. Neighbours are counted within 1.32 times the cation's usual distance to its three nearest anions, and their means are over the cations. The mean bond length averages each kind of bond's median. The formation energy is from the elements' crystals and molecules, whose runs had their own cutoff and k-meshes, with no correction. The electrons' responses are plain r²SCAN's. The spectrum is of independent electrons on a finer mesh, with the empty bands raised by HSE06's shift. Tauc's line is fitted where α is 30,000 to 200,000 per cm, and no gap is given where it ends well below the cells' lowest transitions. The index is at 633 nm, from ε∞ in a finite field, with that spectrum's dispersion.", "check_against_measurements": {"summary": "Against measurements on dense films and bulk glasses of oxides and oxynitrides, this method's mean error, and its root-mean-square error in a change, were: density 1% low and 5% (45 cases); Young's modulus 18% low and 21% (29 cases); index 1% high and 3% (34 cases); dielectric constant κ 3% low and 37% (76 cases); Tauc gap 13% low and 23% (31 cases, and 1 with no value). Over amorphous materials of all sorts, they were 1% high and 2% for 50 bond lengths, and 1% high and 13% for 53 coordination numbers. No formation energy or thermal conductivity was compared.", "properties": {"density": {"bar": "met", "least_change_taken_as_resolved": "12%"}, "Young's modulus": {"bar": "missed, with an error in a change of 21% (23% among films), against a bar of 11% and 64% for predicting no change", "least_change_taken_as_resolved": "26%"}, "refractive index": {"bar": "missed, with an error in a change of 4.1% among films, against a bar of 3.5% and 19% for predicting no change", "least_change_taken_as_resolved": "7%"}, "dielectric constant κ": {"bar": "missed, with an error in a change of 37% (45% among films), against a bar of 15% and 90% for predicting no change", "least_change_taken_as_resolved": "57%"}, "Tauc gap": {"bar": "missed, with an error in a change of 23%, against a bar of 9% and 39% for predicting no change", "least_change_taken_as_resolved": "26%"}, "mean bond length": {"bar": "missed, with an error in a change of 2.7% among films, against a bar of 2% and 22% for predicting no change", "least_change_taken_as_resolved": "4%"}, "mean coordination number": {"bar": "missed, with an error in a change of 13% (15% among films), against a bar of 10% and 69% for predicting no change", "least_change_taken_as_resolved": "17%"}}}, "atoms_in_the_cell": {"Al": 5, "Ba": 6, "Ca": 4, "N": 9, "O": 52, "Si": 24}, "density_g_per_cm3": 3.243, "youngs_modulus_gpa": 61.901, "mean_coordination": 4.692, "mean_bond_length_angstrom": 2.051, "formation_energy_ev_per_atom": -2.817, "static_dielectric_constant": 7.901, "refractive_index": 1.67, "tauc_gap_ev": 5.441, "bulk_modulus_gpa": 58.104, "shear_modulus_gpa": 23.404, "electronic_dielectric_constant": 2.739, "hse06_gap_between_levels_at_gamma_ev": 4.948, "failures": [], "structure_from_the_learned_potential": {"cubic_cell_side_angstrom": 11.245, "positions_angstrom": {"Al": [[5.708, 5.395, 6.812], [7.695, 0.334, 7.951], [4.626, 4.374, 0.646], [0.564, 9.503, 5.59], [7.599, 8.094, 2.197]], "Ba": [[10.667, 3.963, 1.527], [6.629, 10.437, 5.087], [4.615, 1.994, 8.935], [1.764, 9.53, 9.281], [2.007, 11.192, 1.997], [2.293, 4.172, 4.046]], "Ca": [[2.389, 5.742, 9.932], [0.269, 6.277, 6.43], [6.049, 6.615, 9.93], [7.339, 4.023, 2.555]], "N": [[4.997, 8.785, 9.943], [6.152, 4.464, 10.962], [7.783, 6.397, 3.13], [10.746, 6.437, 3.777], [10.574, 2.096, 4.54], [2.122, 6.816, 2.342], [11.033, 11.042, 5.206], [6.168, 2.791, 4.316], [2.078, 1.436, 4.795]], "O": [[10.266, 9.69, 8.878], [8.835, 0.636, 9.242], [4.841, 6.473, 2.98], [5.783, 10.654, 0.62], [5.975, 6.213, 5.307], [1.218, 2.433, 0.968], [7.053, 5.894, 7.821], [3.286, 3.723, 10.96], [4.206, 1.066, 3.388], [6.687, 1.773, 10.669], [8.451, 3.399, 0.659], [6.282, 1.666, 1.934], [9.074, 3.283, 6.679], [1.064, 8.68, 4.147], [6.291, 10.894, 8.671], [1.979, 9.735, 6.645], [10.675, 8.562, 6.566], [8.863, 9.238, 2.069], [3.431, 7.744, 5.823], [10.474, 0.109, 2.499], [6.654, 8.071, 0.698], [4.762, 9.344, 7.195], [9.082, 4.336, 4.17], [1.95, 6.99, 8.01], [2.499, 5.387, 6.059], [4.06, 6.081, 0.567], [0.641, 5.678, 0.194], [4.593, 3.563, 2.253], [4.408, 6.077, 7.813], [0.104, 8.033, 1.639], [9.61, 5.421, 8.056], [10.63, 3.163, 8.879], [10.267, 10.487, 0.054], [5.581, 3.67, 6.849], [4.195, 8.623, 1.417], [4.603, 1.383, 6.014], [0.179, 0.657, 9.51], [8.63, 7.871, 7.981], [8.868, 6.415, 5.765], [0.674, 1.665, 7.118], [8.235, 0.328, 0.985], [0.055, 4.279, 5.696], [3.79, 10.368, 4.959], [8.056, 3.509, 9.198], [6.432, 8.433, 3.569], [2.009, 7.777, 10.945], [8.413, 0.325, 4.033], [8.509, 10.294, 6.999], [7.019, 1.466, 6.774], [1.824, 2.564, 9.43], [3.699, 10.971, 8.802], [3.17, 1.051, 11.232]], "Si": [[10.064, 11.042, 9.782], [1.163, 7.06, 0.829], [2.329, 2.387, 11.063], [3.779, 7.073, 1.857], [9.515, 9.159, 7.529], [9.992, 3.482, 5.306], [3.1, 6.563, 6.942], [8.49, 6.398, 7.347], [3.567, 0.781, 4.904], [3.474, 9.318, 6.19], [5.387, 9.077, 0.303], [7.362, 3.348, 10.71], [0.628, 7.506, 3.143], [0.588, 1.275, 5.512], [9.961, 0.517, 4.073], [5.969, 2.397, 5.92], [9.299, 3.792, 8.214], [5.257, 2.265, 3.03], [6.186, 6.84, 3.865], [9.422, 10.604, 1.468], [6.719, 0.732, 0.692], [9.168, 6.039, 4.154], [0.503, 2.017, 8.671], [4.96, 9.98, 8.747]]}}, "structure_relaxed_by_dft": {"cubic_cell_side_angstrom": 11.21, "positions_angstrom": {"Al": [[5.682, 5.385, 6.808], [7.694, 0.341, 7.927], [4.623, 4.365, 0.655], [0.571, 9.481, 5.577], [7.551, 8.082, 2.186]], "Ba": [[10.633, 3.878, 1.614], [6.583, 10.428, 5.069], [4.616, 2.022, 8.88], [1.806, 9.524, 9.315], [1.987, 11.089, 2.016], [2.29, 4.181, 3.982]], "Ca": [[2.332, 5.665, 9.895], [0.274, 6.268, 6.386], [5.979, 6.595, 9.903], [7.285, 4.037, 2.519]], "N": [[4.94, 8.775, 9.907], [6.161, 4.467, 10.961], [7.74, 6.396, 3.126], [10.71, 6.425, 3.777], [10.539, 2.109, 4.497], [2.096, 6.785, 2.34], [11.02, 11.022, 5.169], [6.168, 2.784, 4.301], [2.083, 1.478, 4.763]], "O": [[10.271, 9.665, 8.832], [8.832, 0.649, 9.215], [4.804, 6.455, 2.979], [5.753, 10.624, 0.633], [5.933, 6.204, 5.303], [1.253, 2.414, 1.005], [7.026, 5.874, 7.812], [3.318, 3.667, 10.934], [4.213, 1.043, 3.37], [6.669, 1.774, 10.618], [8.445, 3.371, 0.67], [6.274, 1.672, 1.914], [9.036, 3.277, 6.654], [1.08, 8.668, 4.13], [6.31, 10.846, 8.66], [1.965, 9.704, 6.657], [10.626, 8.527, 6.509], [8.838, 9.195, 2.053], [3.405, 7.712, 5.814], [10.451, 0.111, 2.475], [6.596, 8.039, 0.696], [4.772, 9.311, 7.155], [9.028, 4.337, 4.161], [1.916, 6.952, 7.986], [2.515, 5.337, 6.043], [4.034, 6.053, 0.568], [0.604, 5.607, 0.236], [4.586, 3.558, 2.256], [4.389, 6.058, 7.819], [0.1, 8.023, 1.628], [9.595, 5.415, 8.031], [10.615, 3.163, 8.85], [10.263, 10.441, 0.051], [5.548, 3.665, 6.826], [4.142, 8.607, 1.415], [4.615, 1.357, 5.99], [0.209, 0.664, 9.493], [8.601, 7.861, 7.975], [8.818, 6.415, 5.75], [0.672, 1.672, 7.086], [8.213, 0.314, 0.955], [0.051, 4.277, 5.681], [3.747, 10.333, 4.936], [8.043, 3.507, 9.174], [6.381, 8.427, 3.553], [1.994, 7.687, 10.897], [8.385, 0.314, 3.993], [8.499, 10.28, 6.96], [7.01, 1.477, 6.774], [1.839, 2.57, 9.412], [3.706, 10.973, 8.706], [3.144, 0.973, 11.193]], "Si": [[10.058, 11.009, 9.749], [1.132, 7.007, 0.827], [2.345, 2.343, 11.045], [3.742, 7.049, 1.849], [9.494, 9.136, 7.496], [9.952, 3.481, 5.28], [3.082, 6.529, 6.935], [8.46, 6.39, 7.338], [3.555, 0.785, 4.885], [3.457, 9.288, 6.182], [5.336, 9.057, 0.3], [7.358, 3.342, 10.683], [0.62, 7.492, 3.136], [0.592, 1.294, 5.477], [9.934, 0.52, 4.051], [5.967, 2.395, 5.902], [9.281, 3.786, 8.185], [5.253, 2.255, 3.022], [6.145, 6.831, 3.859], [9.4, 10.563, 1.454], [6.698, 0.731, 0.674], [9.125, 6.036, 4.143], [0.525, 2.018, 8.642], [4.96, 9.962, 8.703]]}}, "run_times": ["melt and quench on the learned potential PET-MAD-S 1.6 (with VASP's single points, to correct its pressure), 6 runs (98 to 103 atoms): 5,642 to 15,181 s each on 4 vCPUs (AMD EPYC).", "r²SCAN+rVV10 relaxation in VASP, 6 runs (98 to 103 atoms): 361 to 801 s each on 16 vCPUs (AMD EPYC, Intel Xeon).", "r²SCAN response to a field in VASP, 4 runs (98 to 103 atoms): 1,227 to 2,889 s each on 16 vCPUs (AMD EPYC, Intel Xeon).", "r²SCAN+rVV10 force constants in VASP, 4 runs (98 to 103 atoms): 441 to 622 s each on 16 vCPUs (AMD EPYC, Intel Xeon).", "r²SCAN+rVV10 elastic constants in VASP, 6 runs (98 to 103 atoms): 432 to 866 s each on 16 vCPUs (AMD EPYC, Intel Xeon).", "HSE06 levels in VASP, 4 runs (98 to 103 atoms): 176 to 404 s each on 16 vCPUs (AMD EPYC, Intel Xeon).", "r²SCAN optical spectrum in VASP, 4 runs (98 to 103 atoms): 398 to 650 s each on 16 vCPUs (AMD EPYC, Intel Xeon)."]}